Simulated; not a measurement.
{"formula": "BaZnPF", "space_group": "P4/nmm", "property": "vacancy", "of": {"defect": "P vacancy", "charge": 0}, "method": {"name": "r²SCAN supercell, relaxed in a fixed cell", "program": "dft", "known_error": "In 25 pure metals the vacancy's energy was 0.3 eV from the measured one on average and up to 1.1 eV off, and five vacancies other than O's in compounds with a gap were 0.2 to 1.1 eV too low; no alloy or metallic compound was checked, and of magnetic compounds only two oxides, whose O vacancies were 0.3 and 0.9 eV too high."}, "notes": ["It is in a supercell of 64 atoms that repeats every 11.7 Å.", "In the compound the chemical potential of P is at most its element's, and wherever it is lower, the vacancy costs less by as much.", "This functional tends to spread electrons that may really be localised, with a distortion and a deep level, and no starting structure was made to localise a single one.", "Only the neutral defect was calculated, though in a crystal with a gap a charged one may cost less."], "caution": "Some of these results are doubtful; see the notes after them.", "structure": {"origin_choice": 2, "cell": {"a": 4.141, "c": 9.497}, "sites": [["Ba", "2c", 0.25, 0.25, 0.3312], ["Zn", "2a", 0.75, 0.25, 0], ["P", "2c", 0.25, 0.25, 0.8531], ["F", "2b", 0.75, 0.25, 0.5]], "relaxed_in": "r²SCAN", "starting_structure": "a measured one from the Crystallography Open Database"}, "values": {"formation_energy_with_its_atom_put_in_its_element_eV": 2.51, "the_same_with_no_atom_moved_eV": 2.65, "element_as": "black P (space group Cmce; measured enthalpies usually start from red P or else from white P, which lies higher)", "change_of_net_moment_muB": null}, "ground_state": {"method": "r²SCAN", "program": "dft", "energy_above_hull_meV_per_atom": 0, "magnetic_order": "none"}, "notes_on_the_results": {"notes": ["Relaxing moves the nearest atoms: 4 Zn by 0.10 Å inwards.", "It has no moment in this cell, where both spins share an odd number of electrons equally, though a lone vacancy would have at least one unpaired. The crystal's gap in r²SCAN is 0.72 eV, and the vacancy leaves 1.0 electrons in the conduction band or near it. Electrons or holes crowd the band of so small a cell, and an estimate of that, 0.38 eV, has been taken off the energy. Even so, the vacancy's energy can lie 0.5 eV from a lone one's.", "A learned potential (PET-OMat) gave DFT its first guess, and found no other low minimum by pushing the atoms around this vacancy.", "The remaining notes are on the crystal's structure and ground state.", "At its size, the gap in r²SCAN is typically 20 to 40% too narrow, by our tests, and can be under half the real one."]}, "run_times": {"this_property": ["The learned potential PET-OMat, relaxations of a supercell with a vacancy (63 atoms, 1 defect position): 27 s on 16 vCPUs (Intel Xeon).", "r²SCAN relaxation in a fixed cell, 3 runs (2×2×2 k-mesh): from 19 s (64 atoms, 5 steps) to 33 s (63 atoms, spin-polarised, 2 steps) on 16 vCPUs (AMD EPYC), summing to 72 s.", "r²SCAN single point, 4 runs (63 atoms, spin-polarised): from 23 s (2×2×2 k-mesh) to 68 s (32 k-points) on 16 vCPUs (AMD EPYC), summing to 2.4 min.", "r²SCAN single point (8 atoms, 64 k-points): 8 s on 4 vCPUs (AMD EPYC).", "Together these used 65 vCPU-minutes.", "Its runs, timed or not, include those on the perfect crystal, but not any shared ones behind its element's energy."]}}